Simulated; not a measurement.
{"formula": "TaRhIr2", "space_group": "P4/mmm", "property": "electric field gradients and quadrupole couplings", "method": {"name": "r²SCAN", "program": "dft", "known_error": "These runs use's own PAW data, which differ from the ground state's."}, "notes": ["The gradients are for atoms at rest. Vzz is the tensor's principal value of largest size. A coupling is the size of eQVzz/h, for the isotope's tabulated quadrupole moment Q (Stone, IAEA, INDC(NDS)-0833, 2021).", "Spin–orbit coupling is left out, which can move the gradients at and beside Ta and Ir. In our tests it moved some heavy elements' by next to nothing, and Bi's in Bi₂Se₃ by over half."], "caution": "Some of these results are doubtful; see the notes after them.", "values": {"sites": {"Ta": {"Vzz_1e21_V_per_m2": -3.41, "asymmetry": 0.0, "isotope": "181Ta", "quadrupole_coupling_size_MHz": 261, "highest_NQR_line_MHz": 56.0}, "Rh": {"Vzz_1e21_V_per_m2": -1.19, "asymmetry": 0.0}, "Ir": {"Vzz_1e21_V_per_m2": 4.47, "asymmetry": 0.63, "Vzz_axis": "along c", "isotope": "191Ir", "quadrupole_coupling_size_MHz": 88.2, "highest_NQR_line_MHz": 47.0}}}, "structure": {"cell": {"a": 3.896, "c": 3.869}, "sites": [["Ta", "1a", 0, 0, 0], ["Rh", "1c", 0.5, 0.5, 0], ["Ir", "2e", 0, 0.5, 0.5]], "relaxed_in": "r²SCAN", "starting_structure": "a calculated one from the Alexandria database"}, "ground_state": {"method": "r²SCAN", "program": "dft", "energy_above_hull_meV_per_atom": 0, "magnetic_order": "none"}, "notes_on_the_results": {"notes": ["By Löwdin's projections in the DFT code, Ir's d orbitals hold 7.90 electrons, and dxy + dx²−y² − (dxz + dyz)/2 − dz² is −0.03, with z along the axis of Vzz. These counts move charge from anions to cations, so they compare only between sites with like neighbours, and to about 0.03 electron. A positive imbalance makes Vzz more positive, but uneven p orbitals, which aren't counted, often outweigh it.", "The gradient at Ir is less sure than the known error says.", "At Ta and Rh, a coarser mesh of k-points may change the gradient by up to a quarter, or by 0.04 × 10²¹ V/m² where it is small."]}, "run_times": {"this_property": ["r²SCAN single point with electric field gradients (4 atoms, 16,800 k-points): 66 s on 4 vCPUs (Intel Xeon).", "r²SCAN single point with electric field gradients on a coarser k-mesh as a check (4 atoms, 6,656 k-points): 67 s on 4 vCPUs (Intel Xeon).", "r²SCAN single point (4 atoms, 3,456 k-points): 19 s on 4 vCPUs (AMD EPYC).", "Together these used 10 vCPU-minutes."]}}